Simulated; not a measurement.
{"material": "amorphous SiO₂/largely crystalline HfO₂ with an oxide layer of 75% Li and 25% Sc", "family": "dipole layers between amorphous silica and largely crystalline hafnia", "design": {"dopant": "Li", "codopant": "Sc", "share": 25}, "added_cations_1e14_per_cm2": {"Li": 5.44, "Sc": 1.81}, "method": "Learned potentials made this structure. NEP89 quenched the two films, and PET-MAD relaxed them, and then, with every mass set to 25 u, melted the middle of the stack at 5000 K, held it at 3200 K for 4.5 ps, cooled it to 1400 K in 9 ps and then to 100 K, and relaxed it. r²SCAN at 500 eV (PAW, Γ point, dipole correction) then relaxed it for up to 12 steps, towards 0.12 eV/Å. Atoms tagged 0 stayed where the potentials put them, and those tagged 2 moved as one body. The undoped stacks' and crystalline oxides' values were calculated beforehand in the DFT code, with the same PAW files. A threshold shift is the vacuum step of a blank, which is the same stack with a layer of HfO₂, less this stack's.", "check_against_measurements": "This method missed its check: for six elements, differences between mean shifts were 0.32 V off, where 0.25 was allowed and predicting no change gives 0.44. That supports a large change's direction, and not its size. The other quantities are unchecked. No measured shift was compared for Li. Measured with Sc alone, in other stacks: −0.05 V for a whole film of its oxide, with fixed charge taken out (Adachi et al., ECS Transactions 11(4), 157, 2007).", "limits": "There is no silicon channel, gate metal or fixed charge, and the layer was put at the interface by hand. The potentials have no explicit long-range electrostatics. PET-MAD's energies favour large dipoles more than r²SCAN's do, so it probably exaggerates differences between layers. The slab's free faces can set its gap. The melt's height is fixed by an assumed volume for each oxide, which the added thickness mostly repeats.", "note": "This is one small glass. Its step scatters from glass to glass by 0.6 to 1.2 V, depending on the layer, so only the mean of many is a prediction. A state's shares are as the DFT code divides it among the atoms, and another division would give other shares.", "zero_of_the_shifts": "The blank only adds HfO₂ to HfO₂, which should shift nothing, yet its vacuum step lies 0.26 ± 0.05 V from that of the stack with no layer, for an unknown cause. So the zero of these shifts is unsure by about that much, and those from the blank were mostly more negative than the measured ones.", "threshold_shift_of_all_cells_V": {"mean": -0.676, "standard_error": 0.066, "cells": 127, "mean_from_the_stack_with_no_layer": -0.414}, "r2SCAN": {"vacuum_step_hafnia_less_silica_eV": -0.975, "slab_gap_eV": 3.971, "highest_filled_state_shares": {"O": 0.93, "Si": 0.06, "Hf": 0.0, "Sc": 0.0, "Li": 0.01}, "lowest_empty_state_shares": {"O": 0.4, "Si": 0.0, "Hf": 0.57, "Sc": 0.02, "Li": 0.0}, "threshold_shift_V": 0.428, "largest_force_left_eV_per_angstrom": 0.083, "dopants": {"Li": {"effective_coordination_number": 2.92, "oxygen_bond_angstrom": 1.943, "share_of_its_oxygens_on_Si": 0.72, "share_of_its_oxygens_on_Hf": 0.44}, "Sc": {"effective_coordination_number": 4.49, "oxygen_bond_angstrom": 2.081, "share_of_its_oxygens_on_Si": 0.22, "share_of_its_oxygens_on_Hf": 0.78}}, "Si_O_Si_bridges": 41, "oxygens_on_one_Si": 14, "O_O_bonds": 0}, "structure_from_the_learned_potentials": {"cell_angstrom": [10.5, 10.5, 28.0], "elements": "O O Si Si O O O O O Si O O O Si Si Si O O Si O Si O O Si O Si O Si O O O O O O O Si Si O Si O Si Si Si O O O Si Si O Si O O O O Si O O Si O O O O O O Si O O O O O Si O Hf O O O O Hf Hf Hf O O O O O Hf O Hf O Hf O O O O Hf Hf O O Hf O O O Hf Hf Hf O O O O Hf O O Hf O O Hf Hf O O O O O O O O Hf O Hf O O O O Hf O O O Hf Hf O Hf O O Hf O Sc Li O O Li Li Li O O Li O Li Sc O", "tags": "01011100010100111110101100111011011000000010000101000001101110110101001122121222111121212111222212121112122211222112112212211112111212212221121211111111111111", "positions_angstrom": [[4.548, 9.423, 6.311], [9.856, 3.518, 9.376], [1.286, 8.733, 8.92], [0.914, 2.917, 9.51], [3.912, 3.09, 15.038], [3.468, 1.406, 10.676], [8.358, 1.677, 8.481], [8.595, 7.397, 7.774], [8.01, 4.345, 7.586], [4.686, 5.45, 10.111], [7.079, 8.586, 5.821], [0.889, 1.977, 10.89], [4.397, 6.359, 8.698], [4.321, 5.8, 7.201], [7.714, 5.745, 11.224], [3.99, 1.816, 16.004], [8.766, 6.321, 10.112], [9.997, 6.685, 14.086], [0.97, 7.47, 13.999], [0.946, 1.65, 8.463], [9.262, 7.604, 9.259], [2.76, 8.645, 8.232], [5.939, 1.441, 9.723], [3.884, 4.714, 14.928], [8.089, 6.135, 5.595], [7.242, 4.876, 6.242], [7.731, 6.787, 12.49], [4.486, 2.241, 9.73], [8.283, 4.348, 11.746], [6.336, 0.711, 5.339], [6.183, 5.826, 10.638], [3.508, 5.843, 11.174], [6.229, 2.314, 7.378], [9.12, 9.012, 9.93], [1.034, 4.781, 11.766], [0.662, 1.818, 6.852], [0.393, 9.435, 6.245], [3.767, 2.085, 8.313], [6.037, 2.273, 5.781], [2.039, 2.406, 6.276], [8.977, 3.139, 8.05], [6.831, 1.205, 8.379], [2.033, 0.739, 11.049], [0.237, 0.528, 5.946], [6.647, 10.227, 7.758], [4.456, 2.57, 5.64], [3.451, 2.866, 6.896], [8.447, 7.228, 13.84], [1.895, 8.942, 5.804], [2.312, 5.602, 12.267], [9.952, 2.892, 6.767], [6.951, 3.549, 5.269], [3.434, 4.455, 7.178], [9.718, 8.455, 5.652], [8.378, 7.651, 6.187], [3.824, 3.663, 18.963], [1.92, 4.063, 9.293], [3.227, 8.516, 6.658], [8.483, 8.81, 13.995], [1.721, 7.142, 12.581], [2.028, 0.19, 12.492], [3.613, 6.975, 6.331], [7.573, 6.522, 15.094], [4.734, 3.814, 10.015], [6.135, 9.835, 6.261], [0.653, 9.042, 13.988], [0.512, 7.299, 9.097], [1.85, 7.031, 15.219], [0.296, 9.447, 7.858], [5.799, 5.492, 6.635], [6.716, 5.122, 15.302], [1.492, 9.829, 10.161], [1.382, 0.106, 21.201], [5.216, 8.86, 20.722], [6.287, 5.335, 16.925], [0.013, 0.11, 22.674], [1.119, 7.167, 18.976], [9.218, 1.855, 22.301], [1.381, 7.106, 21.2], [9.218, 8.854, 22.304], [2.91, 5.049, 13.682], [8.769, 5.392, 17.244], [6.255, 0.217, 19.022], [9.054, 7.21, 18.907], [5.262, 7.109, 22.68], [7.618, 7.137, 17.488], [8.073, 0.105, 22.729], [4.873, 5.2, 18.601], [2.493, 1.856, 20.917], [10.306, 5.353, 18.652], [0.321, 0.927, 15.487], [5.467, 1.726, 16.793], [0.014, 7.109, 22.674], [8.073, 3.606, 22.728], [3.966, 8.854, 22.305], [6.63, 7.106, 21.206], [3.651, 5.388, 16.406], [10.466, 5.362, 20.717], [2.361, 10.392, 17.242], [7.741, 1.856, 20.918], [3.731, 10.477, 18.79], [8.771, 8.736, 16.91], [9.28, 2.236, 14.946], [1.381, 3.606, 21.2], [4.849, 8.734, 18.583], [8.073, 7.105, 22.731], [5.262, 0.108, 22.678], [7.742, 5.357, 20.917], [3.0, 1.917, 17.328], [4.655, 1.834, 18.735], [7.744, 8.855, 20.918], [5.262, 3.608, 22.68], [3.965, 5.355, 22.306], [8.164, 0.43, 15.415], [0.986, 3.539, 19.067], [3.966, 1.855, 22.307], [9.814, 9.68, 15.401], [6.341, 7.006, 19.058], [10.467, 8.86, 20.717], [5.215, 5.361, 20.723], [3.805, 6.87, 18.681], [0.013, 3.607, 22.672], [2.821, 3.607, 22.728], [6.254, 8.753, 17.159], [9.039, 1.717, 13.068], [7.741, 3.716, 17.587], [8.993, 2.259, 17.066], [6.631, 0.105, 21.206], [9.024, 0.139, 18.611], [6.321, 3.523, 18.987], [0.761, 9.058, 16.897], [2.821, 0.106, 22.729], [2.3, 6.854, 17.172], [10.466, 1.861, 20.715], [2.495, 8.856, 20.914], [1.064, 0.241, 18.927], [9.218, 5.356, 22.302], [6.63, 3.606, 21.206], [5.215, 1.861, 20.722], [10.237, 1.981, 18.707], [3.37, 8.684, 17.1], [2.82, 7.106, 22.727], [10.139, 8.931, 18.62], [2.493, 5.356, 20.916], [9.958, 3.432, 12.279], [0.224, 5.175, 15.312], [7.562, 3.745, 15.373], [3.375, 0.442, 15.427], [1.881, 0.378, 14.222], [1.25, 9.096, 12.083], [9.733, 0.103, 9.318], [5.392, 5.137, 14.417], [0.909, 5.412, 17.046], [7.979, 0.115, 13.366], [10.299, 3.743, 14.214], [0.921, 5.502, 9.862], [7.379, 10.487, 17.322], [9.016, 3.656, 19.116]]}, "structure_after_r2SCAN": {"cell_angstrom": [10.5, 10.5, 28.0], "elements": "O O Si Si O O O O O Si O O O Si Si Si O O Si O Si O O Si O Si O Si O O O O O O O Si Si O Si O Si Si Si O O O Si Si O Si O O O O Si O O Si O O O O O O Si O O O O O Si O Hf O O O O Hf Hf Hf O O O O O Hf O Hf O Hf O O O O Hf Hf O O Hf O O O Hf Hf Hf O O O O Hf O O Hf O O Hf Hf O O O O O O O O Hf O Hf O O O O Hf O O O Hf Hf O Hf O O Hf O Sc Li O O Li Li Li O O Li O Li Sc O", "tags": "01011100010100111110101100111011011000000010000101000001101110110101001122121222111121212111222212121112122211222112112212211112111212212221121211111111111111", "positions_angstrom": [[4.548, 9.423, 6.311], [9.852, 3.511, 9.377], [1.286, 8.733, 8.92], [0.906, 2.907, 9.525], [3.73, 3.095, 15.055], [3.465, 1.404, 10.681], [8.358, 1.677, 8.481], [8.595, 7.397, 7.774], [8.01, 4.345, 7.586], [4.643, 5.455, 10.119], [7.079, 8.586, 5.821], [0.879, 1.954, 10.894], [4.397, 6.359, 8.698], [4.321, 5.8, 7.201], [7.664, 5.751, 11.213], [3.82, 1.818, 16.018], [8.733, 6.336, 10.117], [9.874, 6.687, 14.089], [0.844, 7.472, 13.989], [0.946, 1.65, 8.463], [9.259, 7.607, 9.264], [2.76, 8.645, 8.232], [5.935, 1.451, 9.718], [3.742, 4.72, 14.944], [8.089, 6.135, 5.595], [7.242, 4.876, 6.242], [7.651, 6.778, 12.484], [4.477, 2.245, 9.734], [8.214, 4.343, 11.719], [6.336, 0.711, 5.339], [6.136, 5.842, 10.632], [3.446, 5.84, 11.176], [6.229, 2.314, 7.378], [9.134, 9.019, 9.928], [0.957, 4.773, 11.747], [0.662, 1.818, 6.852], [0.393, 9.435, 6.245], [3.767, 2.085, 8.313], [6.037, 2.273, 5.781], [2.039, 2.406, 6.276], [8.977, 3.139, 8.05], [6.831, 1.205, 8.379], [2.031, 0.729, 11.056], [0.237, 0.528, 5.946], [6.647, 10.227, 7.758], [4.456, 2.57, 5.64], [3.451, 2.866, 6.896], [8.322, 7.222, 13.851], [1.895, 8.942, 5.804], [2.227, 5.605, 12.257], [9.952, 2.892, 6.767], [6.951, 3.549, 5.269], [3.434, 4.455, 7.178], [9.718, 8.455, 5.652], [8.378, 7.651, 6.187], [3.63, 3.672, 18.984], [1.909, 4.052, 9.301], [3.227, 8.516, 6.658], [8.34, 8.802, 14.02], [1.617, 7.141, 12.579], [2.032, 0.179, 12.501], [3.613, 6.975, 6.331], [7.444, 6.51, 15.092], [4.712, 3.818, 10.024], [6.135, 9.835, 6.261], [0.524, 9.046, 13.977], [0.512, 7.299, 9.097], [1.704, 7.033, 15.224], [0.296, 9.447, 7.858], [5.799, 5.492, 6.635], [6.579, 5.117, 15.319], [1.494, 9.829, 10.16], [1.163, 0.104, 21.224], [4.998, 8.858, 20.745], [6.13, 5.331, 16.928], [-0.205, 0.107, 22.697], [0.921, 7.174, 18.996], [9.0, 1.853, 22.324], [1.162, 7.104, 21.223], [9.0, 8.852, 22.327], [2.789, 5.059, 13.685], [8.585, 5.389, 17.294], [6.067, 0.222, 19.04], [8.85, 7.223, 18.945], [5.043, 7.106, 22.703], [7.442, 7.142, 17.527], [7.855, 0.103, 22.752], [4.683, 5.201, 18.614], [2.275, 1.854, 20.94], [10.12, 5.349, 18.67], [0.188, 0.912, 15.515], [5.295, 1.739, 16.803], [-0.204, 7.106, 22.697], [7.855, 3.604, 22.751], [3.747, 8.852, 22.328], [6.412, 7.104, 21.229], [3.487, 5.397, 16.413], [10.248, 5.359, 20.74], [2.195, 10.388, 17.257], [7.523, 1.854, 20.94], [3.547, 10.481, 18.808], [8.606, 8.731, 16.922], [9.151, 2.235, 14.968], [1.162, 3.604, 21.223], [4.665, 8.734, 18.601], [7.854, 7.103, 22.754], [5.043, 0.105, 22.701], [7.524, 5.355, 20.94], [2.825, 1.92, 17.338], [4.472, 1.848, 18.752], [7.526, 8.853, 20.941], [5.044, 3.605, 22.703], [3.747, 5.353, 22.329], [8.033, 0.428, 15.428], [0.79, 3.54, 19.084], [3.748, 1.852, 22.33], [9.673, 9.666, 15.412], [6.14, 7.0, 19.077], [10.248, 8.858, 20.74], [4.997, 5.358, 20.746], [3.607, 6.864, 18.7], [-0.205, 3.605, 22.695], [2.602, 3.604, 22.751], [6.086, 8.756, 17.195], [8.935, 1.714, 13.088], [7.565, 3.703, 17.612], [8.836, 2.26, 17.082], [6.412, 0.103, 21.229], [8.839, 0.132, 18.632], [6.126, 3.52, 19.003], [0.604, 9.034, 16.912], [2.603, 0.103, 22.752], [2.12, 6.863, 17.186], [10.248, 1.858, 20.738], [2.276, 8.854, 20.937], [0.877, 0.224, 18.951], [8.999, 5.353, 22.325], [6.411, 3.604, 21.229], [4.996, 1.859, 20.745], [10.06, 1.976, 18.727], [3.21, 8.686, 17.115], [2.602, 7.103, 22.75], [9.962, 8.92, 18.637], [2.275, 5.354, 20.938], [9.87, 3.424, 12.3], [0.138, 5.179, 15.306], [7.434, 3.747, 15.382], [3.214, 0.437, 15.447], [1.742, 0.375, 14.227], [1.248, 9.086, 12.103], [9.754, 0.104, 9.32], [5.254, 5.122, 14.433], [0.733, 5.422, 17.068], [7.807, 0.125, 13.402], [10.187, 3.733, 14.234], [0.862, 5.477, 9.839], [7.223, 10.482, 17.34], [8.814, 3.636, 19.145]]}, "run_times": ["melt and quench of 2 cells with the learned potential PET-MAD, 64 runs (158 atoms): 2,094 to 6,253 s each on 4 vCPUs (AMD EPYC, Intel Xeon).", "r²SCAN relaxation, 127 runs (158 atoms): 86 to 1,004 s each on 16 vCPUs (AMD EPYC, Intel Xeon).", "HSE06 single point, 4 runs (158 atoms): 359 to 595 s each on 16 vCPUs (AMD EPYC, Intel Xeon)."]}